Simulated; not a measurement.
{"formula": "Ca2RhTiO6", "space_group": "P2_1/c", "property": "Bader charges", "method": {"name": "r²SCAN, with Bader's analysis of the density", "program": "our DFT code", "known_error": "In our tests on over 100 crystals, our DFT code's and VASP's mean charges of an element differed by 0.01 e in the median, and by about 0.3 e at most, in perchlorates, where our DFT code's match a calculation with all the electrons."}, "notes": ["A Bader charge is not an oxidation state: in a salt it's usually smaller, and in an alloy it also counts how the atoms share the space.", "Our own script averages the atoms' charges, and gives any maximum of the density on a bond between two like atoms of a non-metal or metalloid to those atoms.", "Electrons between the atoms, as in an electride, count as an atom's unless the density has a maximum there.", "The remaining notes are on the crystal's structure and ground state.", "Without a U, r²SCAN can turn an insulating oxide or halide with moments into a metal.", "r²SCAN can give a metal moments that are too large, or that the real one lacks, and can choose the wrong order."], "caution": "The crystal's structure or ground state is in some doubt; see the notes after the results.", "structure": {"cell": {"a": 5.36, "b": 5.476, "c": 9.315, "beta": 125.03}, "sites": [["Ca", "4e", 0.2388, 0.0488, 0.7497], ["Rh", "2a", 0, 0, 0], ["Ti", "2d", 0.5, 0, 0.5], ["O", "4e", 0.1645, 0.2045, 0.458], ["O", "4e", 0.2542, 0.7101, 0.4564], ["O", "4e", 0.334, 0.0206, 0.2524]], "relaxed_in": "r²SCAN", "starting_structure": "a calculated one from the Alexandria database"}, "values": {"mean_charges_e": {"Ca": 1.61, "Rh": 1.64, "Ti": 2.31, "O": -1.19}, "mean_basin_volumes_Å3": {"Ca": 11.2, "Rh": 10.6, "Ti": 6.7, "O": 12.0}}, "ground_state": {"method": "r²SCAN", "program": "our DFT code", "energy_above_hull_meV_per_atom": 22, "magnetic_order": "ferromagnetic"}, "notes_on_the_results": {"notes": ["The remaining notes are on the crystal's structure and ground state.", "The ground state leaves out spin–orbit coupling, which is strong on Rh, and can change or remove the moments, and with them the order and any gap."]}, "run_times": {"this_property": ["Our DFT code, r²SCAN single point with Bader charges (20 atoms, 576 k-points, spin-polarised): 89 s on 16 vCPUs (AMD EPYC)."]}}